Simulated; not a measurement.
{"formula": "CsK2NbO4", "space_group": "I-42m", "property": "band gap", "method": {"name": "HSE06, without phonons or spin–orbit coupling, but for the values that name the coupling", "program": "dft"}, "values": {"band_gap_eV": 5.45, "gap_type": "direct", "valence_top_at": "Γ", "conduction_bottom_at": "Γ", "least_direct_gap_eV": 5.45, "band_gap_with_spin_orbit_eV": 5.43}, "structure": {"cell": {"a": 6.531, "c": 8.069}, "sites": [["Cs", "2a", 0, 0, 0], ["K", "4d", 0, 0.5, 0.25], ["Nb", "2b", 0, 0, 0.5], ["O", "8i", 0.1657, 0.1657, 0.3696]], "relaxed_in": "r²SCAN", "starting_structure": "a calculated one from the Alexandria database"}, "ground_state": {"method": "r²SCAN", "program": "dft", "energy_above_hull_meV_per_atom": 2, "band_gap_eV": 4.55, "magnetic_order": "none"}, "notes_on_the_results": {"notes": ["The gap with spin–orbit coupling is HSE06's, less the 0.02 eV that the coupling takes from the gap in r²SCAN on this structure."], "on_the_method": {"known_error": "In our tests on 35 oxides of early transition metals to which it gave over 4 eV, HSE06's gap was always wider than the measured one, mostly an edge of absorption, by 1.0 eV on average."}}, "run_times": {"this_property": ["HSE06 single point with band energies (8 atoms, 3×3×3 k-mesh, bands at 5 k-points): 8 s on 16 vCPUs (Intel Xeon).", "r²SCAN+SOC single point with band energies (8 atoms, 75 k-points, with a search for the band edges over many further k-points): 14 s on 16 vCPUs (AMD EPYC).", "Together these used 5.9 vCPU-minutes.", "Of these, the runs added for a study of the band edges with spin–orbit coupling (methods run: r²SCAN+SOC) used 3.7 vCPU-minutes.", "A calculation may also rest on runs that weren't added for it."]}}